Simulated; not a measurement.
{"material": "amorphous Al₃₆La₃₂Si₃₂ oxynitride with 32% N", "family": "silicate glasses and oxynitrides", "design": {"base": "Al", "second": "La", "second_percent": 32, "third": "Si", "third_percent": 32, "fourth": null, "fourth_percent": 0, "nitrogen": 32}, "nominal_atomic_percent": {"Al": 14.81, "La": 13.16, "N": 18.84, "O": 40.03, "Si": 13.16}, "method": "One cell of this glass, which learned potentials quenched from the melt and DFT then relaxed. One cell's values scatter about the glass's. Springs kept the hot anions from pairing. So fast a quench leaves more disorder than a real glass has, and the composition may really crystallise or unmix. VASP then calculated the cells in r²SCAN+rVV10 at one k-point, without spin. A cell counts as relaxed if no force is over 0.15 eV/Å. A learned potential proposes how the ions follow a strain or a field, and directions in which it slides are pinned. That can leave one cell's modulus a fifth too high. The moduli are Voigt's averages, an upper bound. Neighbours are counted within 1.32 times the cation's usual distance to its three nearest anions, and their means are over the cations. The mean bond length averages each kind of bond's median. The formation energy is from the elements' crystals and molecules, whose runs had their own cutoff and k-meshes, with no correction. The electrons' responses are plain r²SCAN's. The spectrum is of independent electrons on a finer mesh, with the empty bands raised by HSE06's shift. Tauc's line is fitted where α is 30,000 to 200,000 per cm, and no gap is given where it ends well below the cells' lowest transitions. The index is at 633 nm, from ε∞ in a finite field, with that spectrum's dispersion.", "check_against_measurements": {"summary": "Against measurements on dense films and bulk glasses of oxides and oxynitrides, this method's mean error, and its root-mean-square error in a change, were: density 1% low and 5% (45 cases); Young's modulus 18% low and 21% (29 cases); index 1% high and 3% (34 cases); dielectric constant κ 3% low and 37% (76 cases); Tauc gap 13% low and 23% (31 cases, and 1 with no value). Over amorphous materials of all sorts, they were 1% high and 2% for 50 bond lengths, and 1% high and 13% for 53 coordination numbers. No formation energy or thermal conductivity was compared.", "properties": {"density": {"bar": "met", "least_change_taken_as_resolved": "12%"}, "Young's modulus": {"bar": "missed, with an error in a change of 21% (23% among films), against a bar of 11% and 64% for predicting no change", "least_change_taken_as_resolved": "26%"}, "refractive index": {"bar": "missed, with an error in a change of 4.1% among films, against a bar of 3.5% and 19% for predicting no change", "least_change_taken_as_resolved": "7%"}, "dielectric constant κ": {"bar": "missed, with an error in a change of 37% (45% among films), against a bar of 15% and 90% for predicting no change", "least_change_taken_as_resolved": "45%"}, "Tauc gap": {"bar": "missed, with an error in a change of 23%, against a bar of 9% and 39% for predicting no change", "least_change_taken_as_resolved": "26%"}, "mean bond length": {"bar": "missed, with an error in a change of 2.7% among films, against a bar of 2% and 22% for predicting no change", "least_change_taken_as_resolved": "4%"}, "mean coordination number": {"bar": "missed, with an error in a change of 13% (15% among films), against a bar of 10% and 69% for predicting no change", "least_change_taken_as_resolved": "17%"}}}, "atoms_in_the_cell": {"Al": 15, "La": 14, "N": 19, "O": 41, "Si": 13}, "density_g_per_cm3": 4.36, "youngs_modulus_gpa": 101.346, "mean_coordination": 4.881, "mean_bond_length_angstrom": 2.111, "formation_energy_ev_per_atom": -2.704, "static_dielectric_constant": 14.006, "refractive_index": 1.935, "tauc_gap_ev": 4.283, "bulk_modulus_gpa": 86.765, "shear_modulus_gpa": 38.82, "electronic_dielectric_constant": 3.639, "hse06_gap_between_levels_at_gamma_ev": 3.884, "failures": [], "structure_from_the_learned_potential": {"cubic_cell_side_angstrom": 11.155, "positions_angstrom": {"Al": [[4.027, 7.207, 6.505], [2.386, 9.81, 9.618], [8.582, 4.026, 10.862], [0.729, 3.057, 6.819], [10.634, 0.097, 3.269], [7.354, 7.566, 5.68], [0.547, 7.584, 10.256], [10.897, 4.886, 9.02], [5.217, 8.323, 1.399], [5.538, 9.169, 4.615], [2.904, 4.742, 8.536], [1.946, 0.754, 8.303], [8.473, 5.943, 7.32], [6.057, 10.806, 2.446], [8.511, 3.081, 6.987]], "La": [[7.313, 0.983, 9.794], [1.628, 9.968, 5.948], [8.761, 4.524, 3.998], [6.622, 8.456, 9.402], [5.908, 4.863, 9.736], [8.342, 10.78, 6.719], [11.013, 5.861, 1.647], [0.656, 5.875, 5.878], [0.181, 1.634, 10.841], [5.507, 3.828, 6.184], [1.572, 2.778, 3.573], [9.411, 9.645, 0.676], [5.232, 2.852, 2.41], [1.735, 9.437, 1.974]], "N": [[2.273, 8.039, 9.849], [7.64, 5.543, 11.083], [5.544, 7.279, 5.122], [3.178, 10.573, 8.088], [7.661, 2.729, 5.352], [7.408, 4.488, 7.663], [7.456, 9.19, 4.866], [6.2, 6.924, 2.157], [3.899, 3.117, 0.346], [5.514, 9.643, 0.076], [3.511, 7.496, 1.166], [2.962, 5.379, 10.331], [7.724, 10.26, 2.185], [1.218, 4.328, 8.067], [3.775, 2.01, 4.027], [4.429, 10.385, 5.574], [8.966, 0.327, 4.405], [0.755, 10.789, 9.294], [6.15, 0.727, 3.997]], "O": [[9.384, 3.69, 1.292], [2.373, 7.686, 6.015], [7.833, 8.047, 0.317], [8.846, 6.383, 2.274], [10.445, 1.875, 2.749], [9.071, 10.461, 9.237], [5.055, 1.666, 6.427], [4.782, 0.985, 10.069], [7.811, 2.264, 2.718], [8.337, 1.599, 7.913], [1.606, 7.204, 3.041], [1.19, 3.473, 0.591], [2.521, 4.996, 1.888], [7.629, 7.544, 7.443], [1.238, 1.374, 6.872], [4.75, 8.485, 7.49], [7.135, 2.996, 10.623], [0.058, 5.928, 10.411], [10.523, 8.431, 9.336], [11.04, 4.881, 3.772], [1.649, 3.808, 5.478], [10.004, 9.485, 3.277], [0.22, 8.142, 0.785], [6.191, 4.803, 3.914], [5.004, 0.67, 1.442], [9.911, 3.592, 9.768], [4.165, 3.335, 8.753], [0.142, 11.005, 1.465], [2.306, 1.849, 9.624], [1.081, 11.074, 4.005], [3.948, 5.638, 7.366], [10.15, 5.915, 7.767], [10.184, 3.4, 6.443], [2.934, 10.606, 0.04], [5.004, 9.392, 2.906], [6.133, 10.523, 7.983], [8.537, 6.254, 5.495], [3.96, 6.058, 3.567], [4.959, 7.061, 10.118], [9.064, 1.193, 0.504], [10.556, 9.888, 7.066]], "Si": [[9.156, 2.165, 1.791], [5.586, 6.302, 3.633], [2.622, 4.239, 0.397], [4.651, 10.134, 7.316], [2.925, 6.513, 2.425], [7.678, 1.475, 4.257], [8.441, 9.953, 3.666], [3.392, 7.029, 10.616], [10.56, 9.906, 8.709], [4.73, 0.941, 5.01], [7.641, 6.659, 1.185], [3.815, 2.326, 10.012], [4.534, 10.971, 0.11]]}}, "structure_relaxed_by_dft": {"cubic_cell_side_angstrom": 11.147, "positions_angstrom": {"Al": [[4.035, 7.203, 6.495], [2.368, 9.81, 9.61], [8.565, 4.03, 10.837], [0.72, 3.065, 6.818], [10.625, 0.105, 3.272], [7.362, 7.56, 5.681], [0.536, 7.577, 10.261], [10.896, 4.887, 9.015], [5.218, 8.318, 1.389], [5.542, 9.157, 4.611], [2.903, 4.741, 8.519], [1.936, 0.761, 8.295], [8.484, 5.942, 7.317], [6.056, 10.789, 2.434], [8.501, 3.077, 6.987]], "La": [[7.304, 0.978, 9.794], [1.621, 9.967, 5.946], [8.749, 4.494, 4.005], [6.642, 8.453, 9.384], [5.885, 4.871, 9.718], [8.33, 10.778, 6.708], [11.016, 5.828, 1.653], [0.641, 5.873, 5.836], [0.168, 1.662, 10.809], [5.485, 3.815, 6.194], [1.552, 2.7, 3.61], [9.415, 9.638, 0.674], [5.23, 2.837, 2.415], [1.732, 9.423, 1.961]], "N": [[2.255, 8.035, 9.837], [7.63, 5.558, 11.039], [5.549, 7.27, 5.124], [3.167, 10.568, 8.08], [7.643, 2.71, 5.363], [7.405, 4.487, 7.655], [7.456, 9.18, 4.861], [6.197, 6.914, 2.149], [3.916, 3.123, 0.337], [5.527, 9.64, 0.074], [3.507, 7.493, 1.158], [2.978, 5.378, 10.313], [7.729, 10.244, 2.185], [1.216, 4.304, 8.079], [3.768, 1.985, 4.006], [4.431, 10.367, 5.571], [8.957, 0.326, 4.394], [0.74, 10.794, 9.287], [6.14, 0.717, 3.99]], "O": [[9.359, 3.702, 1.283], [2.378, 7.679, 6.008], [7.834, 8.05, 0.321], [8.841, 6.351, 2.264], [10.416, 1.882, 2.754], [9.041, 10.447, 9.242], [5.014, 1.664, 6.419], [4.784, 0.98, 10.049], [7.796, 2.274, 2.722], [8.343, 1.595, 7.914], [1.607, 7.196, 3.055], [1.198, 3.466, 0.593], [2.527, 5.004, 1.872], [7.635, 7.54, 7.445], [1.211, 1.376, 6.869], [4.755, 8.473, 7.495], [7.119, 2.995, 10.624], [0.076, 5.914, 10.409], [10.496, 8.434, 9.365], [11.018, 4.872, 3.775], [1.657, 3.809, 5.484], [10.015, 9.476, 3.283], [0.212, 8.132, 0.797], [6.184, 4.794, 3.915], [5.007, 0.667, 1.43], [9.904, 3.587, 9.756], [4.164, 3.329, 8.731], [0.157, 11.014, 1.479], [2.313, 1.835, 9.628], [1.084, 11.124, 4.023], [3.959, 5.632, 7.355], [10.158, 5.925, 7.77], [10.168, 3.41, 6.423], [2.935, 10.597, 0.041], [4.998, 9.381, 2.903], [6.129, 10.522, 7.979], [8.551, 6.253, 5.491], [3.967, 6.066, 3.559], [4.962, 7.079, 10.103], [9.049, 1.191, 0.502], [10.535, 9.868, 7.069]], "Si": [[9.137, 2.175, 1.785], [5.592, 6.3, 3.633], [2.632, 4.238, 0.389], [4.639, 10.124, 7.314], [2.926, 6.513, 2.422], [7.662, 1.468, 4.258], [8.444, 9.938, 3.665], [3.388, 7.035, 10.598], [10.541, 9.901, 8.716], [4.719, 0.924, 4.999], [7.637, 6.653, 1.178], [3.822, 2.323, 9.997], [4.536, 10.96, 0.099]]}}, "run_times": ["melt and quench on the learned potential PET-MAD-S 1.6 (with VASP's single points, to correct its pressure), 6 runs (95 to 102 atoms): 8,487 to 10,216 s each on 4 vCPUs (AMD EPYC).", "r²SCAN+rVV10 relaxation in VASP, 6 runs (95 to 102 atoms): 364 to 835 s each on 16 vCPUs (AMD EPYC, Intel Xeon).", "r²SCAN response to a field in VASP, 4 runs (95 to 102 atoms): 1,092 to 3,473 s each on 16 vCPUs (AMD EPYC, Intel Xeon).", "r²SCAN+rVV10 force constants in VASP, 4 runs (95 to 102 atoms): 632 to 1,980 s each on 16 vCPUs (AMD EPYC, Intel Xeon).", "r²SCAN+rVV10 elastic constants in VASP, 6 runs (95 to 102 atoms): 1,149 to 2,551 s each on 16 vCPUs (AMD EPYC, Intel Xeon).", "HSE06 levels in VASP, 4 runs (95 to 102 atoms): 134 to 409 s each on 16 vCPUs (AMD EPYC, Intel Xeon).", "r²SCAN optical spectrum in VASP, 4 runs (95 to 102 atoms): 988 to 1,803 s each on 16 vCPUs (AMD EPYC)."]}